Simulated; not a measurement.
{"formula": "Y2O3", "space_group": "P-3m1", "property": "point defect", "of": {"defect": "interstitial H"}, "method": {"name": "r²SCAN supercell at one k-point, searched from several starting structures in PBEsol, corrected for its size, and set against HSE06's band edges", "program": "VASP 6.6.1, with our DFT code for the band edges and the permittivity, and pydefect 0.10.1 for the correction", "known_error": "Hydrogen's levels were 0.07 eV from measured ones on average in eight semiconductors, though in wide gaps it came out deep where a shallow state is also seen; formation energies were 0.5 eV off for Schottky and Frenkel pairs, nearly all in halides, and a like calculation of neutral oxygen vacancies was 0.8 eV off."}, "notes": ["Charges from +1 to −1 were calculated, in a supercell of 70 atoms whose images lie 9.7 Å apart. There, at one mean-value k-point, away from Γ, VASP relaxed 13 defect structures with PBEsol, and then, with r²SCAN, the best at each charge that the defect held. A relaxation stops, often at its first step in the second functional, once it is predicted to gain under 4 meV more in the first or 8 meV in the second, and that gain is counted. One that runs out of steps may have up to 50 meV left. The size correction (after Kumagai and Oba) uses a static permittivity of 18.7 to 19.1 by axis.", "Only its likeliest places were calculated, so a lower one may have been missed. Only the nearest neighbours are listed, so longer bonds may be left out. HSE06 often makes so wide a gap too narrow, by a few tenths of an eV or, in the widest, by over 2 eV, so levels may lie further from one edge or both than is given, and one just inside the true gap may be missed. The edges' error also passes into the formation energies of charged states, and of those with a shallow or localised carrier.", "The remaining notes are on the crystal's structure and ground state.", "The gap in r²SCAN is typically 20 to 30% too narrow, by our tests."], "caution": "The crystal's structure or ground state is in some doubt; see the notes after the results.", "values": {"host_band_gap_eV": 5.75, "stable_charges": [1, -1], "transition_levels": [{"charges": "+1/-1", "above_valence_band_eV": 3.38, "below_conduction_band_eV": 2.36}], "formation_energy_with_fermi_level_at_valence_band_top_eV": {"+1": -1.34, "-1": 5.43}, "formation_energy_with_fermi_level_in_mid_gap_eV": 1.53, "growth_for_these_energies": {"favours_the_defect": "most", "chemical_potentials_from_elements_at_0_K_eV": {"H": -0.71}, "in_equilibrium_with": ["H₂ gas at 1000 K and 1 bar"]}}, "structure": {"cell": {"a": 3.656, "c": 5.847}, "sites": [["Y", "2d", "1/3", "2/3", 0.2492], ["O", "1a", 0, 0, 0], ["O", "2d", "1/3", "2/3", 0.6467]], "relaxed_in": "r²SCAN", "starting_structure": "a calculated one from the Open Quantum Materials Database"}, "ground_state": {"method": "r²SCAN", "program": "our DFT code", "energy_above_hull_meV_per_atom": 55, "magnetic_order": "none"}, "notes_on_the_results": {"notes": ["Aligned by the mean electrostatic potential, HSE06's valence-band top lies 0.73 eV below r²SCAN's, and its conduction-band bottom 0.32 eV above r²SCAN's, whose gap is 4.69 eV with the supercell's settings. Unless it is said below, a deep level stays put while those edges move, so its depth changes by that edge's shift.", "The level (+1/−1) takes more than one electron at once (negative U), and there the charge 0 lies 1.11 eV higher.", "At a charge of +1, it has 1 O at 0.99 Å. At a charge of −1, it has 6 Y at 2.31 to 2.65 Å and 7 O at 2.35 to 2.69 Å.", "With the Fermi level at the valence-band top, the formation energy is 3.16 eV at a charge of 0. By these runs that charge is never stable.", "H₂ is taken as no richer than at 1000 K and 1 bar, and all else is at 0 K. Steam and hydrogen's other gaseous compounds are counted only as solids at 0 K, so in a crystal that hydrogen reduces easily the true formation energy is higher. With the Fermi level less than 1.34 eV above the valence-band top, or less than 0.32 eV below the conduction-band bottom, its energy is below zero, so it would form until it had pushed the Fermi level back.", "The remaining notes are on the crystal's structure and ground state.", "The crystal lies 55 meV per atom above another structure of this formula, a measured one (COD 1513300) in space group Ia-3."]}, "run_times": {"this_property": ["Our DFT code, r²SCAN single point (5 atoms, 196 k-points): 2 s on 4 vCPUs (AMD EPYC 9R45).", "Our DFT code, HSE06 single point with band energies (5 atoms, 100 k-points, bands at 2 k-points): 12 s on 16 vCPUs (AMD EPYC).", "Our DFT code, r²SCAN single point with band energies (5 atoms, 320 k-points, bands at 4 k-points): 6 s on 4 vCPUs (AMD EPYC).", "Our DFT code, r²SCAN DFPT Γ-point phonons, permittivity and Born charges with their ground state (5 atoms, 196 k-points, further k-points of its own for the field's response): 24 s on 4 vCPUs (Intel Xeon Platinum 8175M).", "pydefect, finite-size charge corrections, 13 runs: 2 to 3 s each on 4 vCPUs, summing to 30 s.", "Its runs, timed or not, include those on the perfect crystal, and any on an element, but not those behind its hull of competing phases."]}}